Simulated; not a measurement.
{"title": "The residual resistivity of WC (WC type) with F on sites of C, 11.8 for each 100 of all its sites, which is 24% of its C sites", "composition, at.%": {"W": 50.0, "C": 38.2, "F": 11.8}, "the perfect crystal": "WC (WC type), P-6m2 (187)", "series": ["The residual resistivity of WC (WC type) with F on sites of C", "The residual resistivity of WC (WC type) with defects, about 12 for each 100 of all the crystal's sites", "The residual resistivity of carbides with F on sites of C, about 12 for each 100 of all the crystal's sites"], "method": "The Kubo–Greenwood formula, summed by our own script on the levels and velocities of plane-wave PAW DFT in VASP 6.6.1, in r²SCAN, PBEsol and LDA, all on structures that PBEsol relaxed at 520 eV on 2×2×2 k-points. Each method has one self-consistent run on each cell, on 8 other inequivalent k-points, at 400 eV, with a Gaussian smearing of 0.1 eV and the PBE PAW datasets C, F and W. The runs have no spin, and no moments were tried. A periodic cell conducts perfectly by itself, so each one's conductivity, as a mean over directions, was summed with an added scattering rate η of 0.1 to 0.5 eV (a Lorentzian's half width), and fitted to 1/(ρ + aη) + cη. The result is the cells' mean ρ, and the extrapolation is our own. The atoms are at rest, so it leaves out phonons, as well as grain boundaries, surfaces, spin–orbit coupling and localisation beyond the cell.", "structures found by": "Three supercells of different shapes each had 102 W and 102 C sites. In each, 24 random C atoms were replaced by F. Each cell was shaken and relaxed on the learned potential PET-MAD, and PBEsol then relaxed its atoms and its cell. The disorder is frozen in, and wasn't annealed. We didn't calculate whether the crystal would hold so much, or would hold it in this form, so a real film may instead have other defects, clusters or a second phase.", "our tests": "We compared about 680 of our results with about 3 defects for each 100 sites, in PBEsol, with the dilute limit by another method and program, which they needn't match exactly. In hosts with ample carriers, about 530 defects with no spin gave a median of 0.99 times that limit, with four fifths between 0.78 and 1.22 times, and all between 0.3 and 2.5. Another 70 weak scatterers, whose limit is under 5 µΩ·cm, gave 0.8 to 2.3 times, and 34 that were run with spin 0.2 to 1.9. In semimetals and other hosts with few carriers, 46 gave 0.1 to 3.3 times. That leaves out the cases that we call unresolved and ten whose guests lay in another place, and no larger amount was compared. The functionals share these errors, so their spread is no bound on them.", "lab check": "This method narrowly passed its lab check on crystals. r²SCAN (or PBEsol, for three with moments) was off by a factor of 1.32 on average, where our limit for passing is 1.35, against the measured residual resistivities of 21 crystals with 2 to 26% of vacancies or solutes. It gave 0.6 to 1.3 times the measured value, but 3.5 times for one nitride whose perfect crystal is unstable. It put in the right order all ten pairs that differ only in amount, and whose measured values differ by over 20%. None had interstitials or exchanged atoms, and none was of NiAl, TiN, Ru, Mo, Rh or Ir.", "doubts": ["Some of these results are doubtful; see the notes after them."], "results": {"r²SCAN": {"the residual resistivity, in µΩ·cm": 263, "the same from each cell alone, µΩ·cm": [253, 288, 249], "the same from η of 0.2 to 0.6 eV, µΩ·cm": 267, "the same for the perfect crystal, which should give zero, µΩ·cm": 1.4, "states at the Fermi level, per eV and atom": 0.3, "the perfect crystal's states there": 0.12}, "PBEsol": {"the residual resistivity, in µΩ·cm": 258, "the same from each cell alone, µΩ·cm": [245, 277, 253], "the same from η of 0.2 to 0.6 eV, µΩ·cm": 260, "the same for the perfect crystal, which should give zero, µΩ·cm": 1.1, "states at the Fermi level, per eV and atom": 0.31, "the perfect crystal's states there": 0.15}, "LDA": {"the residual resistivity, in µΩ·cm": 254, "the same from each cell alone, µΩ·cm": [241, 271, 249], "the same from η of 0.2 to 0.6 eV, µΩ·cm": 256, "the same for the perfect crystal, which should give zero, µΩ·cm": 0.9, "states at the Fermi level, per eV and atom": 0.31, "the perfect crystal's states there": 0.16}}, "the methods' range, as % of their mean": 3, "the resistivity over the number of defects for each 100 of all the sites, µΩ·cm": {"r²SCAN": 22, "PBEsol": 22, "LDA": 22}, "the relaxed cells, in PBEsol": {"density, g/cm³": 15.1, "the perfect crystal's density, g/cm³": 15.8, "swelling over the perfect crystal with as many sites, % by volume (unsure by 0.5 points or more)": 5.3, "the largest principal strain of any cell against the perfect crystal, at equal volumes, % (unsure by up to 2 points)": 2.6, "rms move of the atoms from their sites, Å": 0.3, "shortest and typical distance from an atom of the first element to the nearest of the second, Å": {"F–F": [2.16, 2.34], "F–C": [2.4, 2.66], "F–W": [1.99, 2.1], "C–C": [2.66, 2.86], "C–W": [1.91, 2.14], "W–W": [2.34, 2.76]}}, "the first cell": {"vectors, Å": [[8.833, 0.149, -8.841], [5.852, 10.034, 5.68], [7.228, -7.654, 8.837]], "atoms, Å": [["C", 16.11, -5.86, 1.45], ["C", 14.61, -3.34, -1.5], ["C", 4.37, -0.91, 4.43], ["C", 10.16, -5.93, 7.28], ["C", 11.65, 1.81, -4.49], ["C", 8.72, -3.44, 4.33], ["C", 17.52, -3.36, 1.31], ["C", 7.25, -0.83, 1.41], ["C", 7.19, -0.98, 7.2], ["C", 13.15, -5.8, 4.33], ["C", 5.91, 1.73, -1.57], ["C", 5.81, 1.68, 1.35], ["C", 5.82, 1.58, 4.32], ["C", 14.57, 1.72, -1.62], ["C", 4.44, 4.15, 1.34], ["C", 4.28, 4.15, 4.36], ["C", 11.66, -3.28, 1.35], ["C", 11.77, -3.3, 4.27], ["C", 11.65, -3.41, 7.24], ["C", 10.28, -0.76, -1.54], ["C", 10.21, -0.76, 1.36], ["C", 10.21, -0.85, 4.28], ["C", 10.15, -0.98, 7.14], ["C", 10.19, -0.86, 10.13], ["C", 8.8, 1.86, -4.47], ["C", 8.79, 1.71, -1.54], ["C", 8.8, 1.76, 1.4], ["C", 8.7, 1.55, 4.37], ["C", 8.68, 1.57, 7.24], ["C", 7.28, 4.16, -1.56], ["C", 7.28, 4.07, 4.42], ["C", 7.27, 4.1, 7.25], ["C", 6.0, 6.37, 1.72], ["C", 5.81, 6.63, 4.36], ["C", 14.71, 6.8, -1.62], ["C", 14.58, -3.31, 1.36], ["C", 13.09, -0.73, 1.27], ["C", 13.05, -0.87, 7.3], ["C", 11.7, 1.69, -1.57], ["C", 11.71, 1.59, 4.34], ["C", 11.6, 1.65, 7.19], ["C", 20.47, 1.63, 4.23], ["C", 10.27, 4.2, -1.57], ["C", 10.22, 4.11, 4.47], ["C", 10.2, 4.12, 7.26], ["C", 10.14, 4.01, 10.19], ["C", 8.79, 6.62, 7.26], ["C", 11.7, -3.32, -4.37], ["C", 7.29, 9.13, 4.25], ["C", 1.54, -0.79, 1.52], ["C", 16.09, -0.73, 1.28], ["C", 16.12, -0.89, 4.23], ["C", 14.55, 1.8, 1.27], ["C", 13.22, 4.27, -1.63], ["C", 13.14, 4.18, 4.29], ["C", 13.1, 4.19, 7.19], ["C", 13.14, 3.93, 10.2], ["C", 7.23, -5.99, 7.37], ["C", 11.81, 6.85, -1.7], ["C", 11.84, 6.77, 1.13], ["C", 5.82, -3.51, 4.47], ["C", 10.33, 9.39, 1.14], ["C", 4.48, -0.81, -1.6], ["C", 17.49, 1.71, 4.23], ["C", 17.61, 1.69, 7.08], ["C", 16.07, 4.23, 1.3], ["C", 16.05, 4.23, 4.2], ["C", 16.11, 4.31, 7.03], ["C", 14.7, 6.75, 1.24], ["C", 8.78, -3.27, -1.53], ["C", 8.72, -3.31, 1.39], ["C", 13.28, 9.35, -1.7], ["C", 7.41, -0.7, -4.48], ["C", 7.36, -0.77, -1.59], ["C", 19.0, 4.22, 4.23], ["C", 13.2, -5.81, 1.4], ["C", 11.7, -3.29, -1.52], ["C", 10.26, -0.75, -4.44], ["F", 3.1, 1.63, 1.07], ["F", 9.03, -3.27, 7.06], ["F", 7.33, -1.11, 4.51], ["F", 11.83, 6.65, -4.27], ["F", 17.52, 1.69, 1.07], ["F", 7.4, 4.11, 1.76], ["F", 14.58, -3.13, 3.95], ["F", 13.13, -0.94, -1.48], ["F", 13.42, -0.82, 4.74], ["F", 11.57, 3.2, 1.67], ["F", 11.18, 1.65, 10.29], ["F", 10.44, 4.59, -4.82], ["F", 10.07, 4.62, 1.0], ["F", 15.6, -0.1, 8.25], ["F", 8.62, 6.3, 1.64], ["F", 9.36, 6.85, 3.79], ["F", 14.63, 1.23, 5.01], ["F", 14.29, 1.72, 7.23], ["F", 14.94, 1.87, 9.51], ["F", 13.27, 4.35, 0.99], ["F", 11.6, 6.46, 4.5], ["F", 5.88, -3.13, 1.06], ["F", 4.33, -1.24, 1.78], ["F", 10.1, -6.12, 4.71], ["W", 14.7, 10.15, -3.13], ["W", 5.78, -5.19, 5.93], ["W", 4.35, -2.73, 3.16], ["W", 8.8, 9.93, 2.83], ["W", 2.94, -0.07, -0.21], ["W", 2.86, -0.06, 3.07], ["W", 8.72, -5.0, 2.78], ["W", 8.6, -5.18, 5.9], ["W", 8.63, -5.19, 8.8], ["W", 7.44, -2.36, -0.14], ["W", 7.31, -2.63, 2.88], ["W", 7.19, -2.75, 5.88], ["W", 13.23, -7.48, 2.88], ["W", 5.93, 0.11, -3.07], ["W", 5.9, 0.05, -0.2], ["W", 5.78, 0.05, 2.79], ["W", 5.78, 0.0, 5.76], ["W", 4.48, 2.57, -0.19], ["W", 4.35, 2.48, 2.93], ["W", 10.23, -2.61, 11.42], ["W", 11.69, -4.95, -0.06], ["W", 11.75, -4.95, 2.77], ["W", 11.72, -5.04, 5.81], ["W", 10.27, -2.44, -2.97], ["W", 10.23, -2.45, -0.1], ["W", 10.21, -2.5, 2.84], ["W", 10.29, -2.53, 5.63], ["W", 10.21, -2.58, 8.75], ["W", 8.86, 0.15, -5.91], ["W", 8.81, 0.08, -3.01], ["W", 8.77, 0.05, -0.09], ["W", 8.78, 0.01, 2.76], ["W", 8.75, -0.08, 5.8], ["W", 8.68, -0.2, 8.58], ["W", 7.35, 2.55, -2.97], ["W", 7.33, 2.53, -0.14], ["W", 7.27, 2.36, 2.95], ["W", 7.24, 2.41, 5.81], ["W", 13.07, -2.58, 8.67], ["W", 5.78, 4.9, 3.03], ["W", 5.84, 4.96, 5.8], ["W", 14.62, -5.0, -0.03], ["W", 14.62, -5.02, 2.83], ["W", 13.17, -2.54, -3.0], ["W", 13.13, -2.53, -0.04], ["W", 13.07, -2.39, 2.66], ["W", 13.09, -2.61, 5.92], ["W", 11.68, 0.11, -3.05], ["W", 11.6, 0.15, -0.05], ["W", 11.65, 0.03, 2.77], ["W", 11.59, -0.03, 5.79], ["W", 11.49, -0.05, 8.53], ["W", 11.74, -0.19, 11.59], ["W", 10.22, 2.64, -5.9], ["W", 10.24, 2.54, -2.95], ["W", 10.22, 2.55, -0.18], ["W", 10.13, 2.46, 3.06], ["W", 10.16, 2.42, 5.81], ["W", 10.16, 2.46, 8.57], ["W", 8.83, 5.07, -2.92], ["W", 8.72, 5.2, -0.46], ["W", 8.81, 4.8, 3.16], ["W", 8.72, 4.91, 5.88], ["W", 8.72, 4.92, 8.72], ["W", 7.33, 7.4, 3.05], ["W", 7.3, 7.52, 5.86], ["W", 16.0, -2.48, -0.07], ["W", 16.07, -2.38, 2.64], ["W", 14.65, 0.1, -0.11], ["W", 14.59, 0.1, 2.63], ["W", 14.9, -0.48, 6.21], ["W", 13.79, 0.05, 9.31], ["W", 13.15, 2.59, -3.07], ["W", 13.18, 2.53, -0.27], ["W", 13.17, 2.45, 2.95], ["W", 13.0, 2.55, 5.75], ["W", 13.01, 2.55, 8.64], ["W", 13.14, 2.29, 11.71], ["W", 11.74, 5.03, -2.95], ["W", 11.73, 5.19, -0.33], ["W", 11.63, 4.91, 3.0], ["W", 11.64, 4.83, 5.86], ["W", 11.64, 4.84, 8.79], ["W", 10.51, 7.75, -0.29], ["W", 10.55, 7.74, 2.42], ["W", 9.92, 7.67, 5.64], ["W", 17.45, 0.03, 2.77], ["W", 17.52, 0.05, 5.69], ["W", 16.01, 2.6, -0.21], ["W", 15.98, 2.61, 2.78], ["W", 16.2, 2.61, 5.7], ["W", 16.4, 2.75, 8.4], ["W", 14.73, 5.15, -0.24], ["W", 14.62, 5.1, 2.8], ["W", 14.59, 5.06, 5.64], ["W", 13.3, 7.68, -3.05], ["W", 13.28, 7.65, -0.23], ["W", 13.25, 7.63, 2.58], ["W", 18.92, 2.58, 2.95], ["W", 19.04, 2.53, 5.68], ["W", 17.53, 5.05, 2.77], ["W", 16.14, 7.62, -0.17]]}, "notes_on_the_results": {"doubts": ["In the relaxation up to 15 of a cell's atoms on sites moved by over 0.6 Å, so many of its defects may have changed their form, and the name says only how they began."]}, "run_times": ["relaxations with the learned potential PET-MAD, and not DFT, 4 runs (204 atoms): 20 to 739 s each on 4 vCPUs (Intel Xeon).", "PBEsol relaxation, in VASP, 6 runs (204 atoms): 679 to 3,522 s each on 32 vCPUs (AMD EPYC, Intel Xeon).", "r²SCAN single point with optical matrix elements, in VASP, 6 runs (204 atoms): 1,204 to 2,046 s each on 32 vCPUs (AMD EPYC, Intel Xeon).", "PBEsol single point with optical matrix elements, in VASP, 6 runs (204 atoms): 882 to 1,551 s each on 32 vCPUs (AMD EPYC, Intel Xeon).", "LDA single point with optical matrix elements, in VASP, 6 runs (204 atoms): 912 to 1,611 s each on 32 vCPUs (AMD EPYC, Intel Xeon)."]}